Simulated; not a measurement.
{"formula": "BaMgZn2Ge2", "space_group": "P-3m1", "property": "band gap", "method": {"name": "HSE06, without phonons or spin–orbit coupling", "program": "dft", "known_error": "In our tests HSE06 closed several narrow gaps, of up to 0.3 eV, and an optical one of 0.75 eV. A zero can also be false where the real crystal has a lower symmetry."}, "structure": {"cell": {"a": 4.329, "c": 8.116}, "sites": [["Ba", "1a", 0, 0, 0], ["Mg", "1b", 0, 0, 0.5], ["Zn", "2d", "1/3", "2/3", 0.3294], ["Ge", "2d", "1/3", "2/3", 0.721]], "relaxed_in": "r²SCAN", "starting_structure": "a calculated one from the Alexandria database"}, "values": {"band_gap_eV": 0.0}, "ground_state": {"method": "r²SCAN", "program": "dft", "energy_above_hull_meV_per_atom": 49, "band_gap_eV": 0.0, "magnetic_order": "none"}, "notes_on_the_results": {"notes": ["The valence and conduction bands overlap, by at least 0.53 eV."]}, "run_times": {"this_property": ["HSE06 single point with band energies (6 atoms, 196 k-points, bands at 7 k-points): 31 s on 16 vCPUs (AMD EPYC)."]}}